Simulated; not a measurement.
{"formula": "Ca2Ni4ZnP3", "space_group": "P-4m2", "property": "surface energy and work function", "of": {"face": "(1 0 0)", "terminations": ["CaNi2P2, with CaNi2ZnP at 1.97 Å beneath it as cut", "CaNi2ZnP, with CaNi2P2 at 1.97 Å beneath it as cut"]}, "method": {"name": "r²SCAN on a slab", "program": "dft", "known_error": "In our r²SCAN tests, work functions were 0.2 eV too low on average and up to 0.7 (37 faces of 16 crystals), and five elements' mean surface energies within 21% of measurement; compounds' are untested."}, "notes": ["The slab has no spin, so any moment that Ni would take up at the face is left out.", "The surface stress is rough: in our test on one face of a metal, it went from 0.8 to 1.9 N/m with the mesh and the thickness.", "The cut breaks 13.6 Ca–P (2.99 to 3.08 Å), 8.1 Ni–P (2.31 to 2.33 Å), 5.4 Ni–Ni (2.78 Å), 5.4 Zn–P (2.78 Å) and 2.7 Ni–Zn (2.33 Å) bonds per nm², for the two new faces together.", "The slab's two sides differ, so its energy and stress are their means, and any pair of numbers is in the order of the terminations.", "The slab is bare and stoichiometric. A learned potential (PET-OMat) chose its cut and starting positions, from which r²SCAN relaxed it, with its middle held. A reconstruction may have been missed, and no other thickness was tried."], "values": {"mean_surface_energy_J_per_m2": 1.19, "work_function_eV": [3.86, 4.13], "mean_tensile_surface_stress_averaged_over_directions_N_per_m": 2.3, "outer_atoms_move_out_from_slab_middle_A": [{"Ca": 0.07, "Ni": {"least": -0.34, "greatest": 0.15}, "P": 0.0}, {"Ca": 0.02, "Ni": {"least": -0.39, "greatest": -0.17}, "Zn": 0.57, "P": -0.02}]}, "structure": {"cell": {"a": 3.933, "c": 9.36}, "sites": [["Ca", "2g", 0, 0.5, 0.2461], ["Ni", "1a", 0, 0, 0], ["Ni", "1b", 0.5, 0.5, 0], ["Ni", "2g", 0, 0.5, 0.6329], ["Zn", "1c", 0.5, 0.5, 0.5], ["P", "1d", 0, 0, 0.5], ["P", "2g", 0, 0.5, 0.8709]], "relaxed_in": "r²SCAN", "starting_structure": "a calculated one from the Alexandria database", "slab": {"atoms": 30, "thickness_A": 11.8, "surface_cell": {"a": 3.93, "b": 9.36, "gamma": 90.0}}}, "ground_state": {"method": "r²SCAN", "program": "dft", "energy_above_hull_meV_per_atom": 44, "magnetic_order": "none"}, "run_times": {"this_property": ["The learned potential PET-OMat, first guess at the structure, which DFT may not use (10 atoms): 12 s on 4 vCPUs (AMD EPYC).", "The learned potential PET-OMat, screening and relaxations of candidate slabs, 3 runs (at most 112 atoms): from 31 s (1 face) to 4.3 min (13 faces) on 16 vCPUs (AMD EPYC), summing to 5.5 min.", "r²SCAN relaxation in a fixed cell, 4 runs (cell with vacuum): from 32 s (20 atoms, 100 k-points, 4 steps) to 2.0 min (50 atoms, 28 k-points, 5 steps) on 16 vCPUs, summing to 4.5 min.", "r²SCAN single point, 8 runs: from 19 s (10 atoms, 1,428 k-points) to 69 s (50 atoms, 50 k-points, cell with vacuum) on 16 vCPUs, summing to 6.2 min.", "Together these used 4.3 vCPU-hours.", "These runs were for 4 cuts of its faces together."]}}